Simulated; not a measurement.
{"formula": "Mg2In2Se5", "space_group": "P-3m1", "property": "point defect", "of": {"defect": "Li on Mg's site"}, "method": {"name": "r²SCAN+rVV10 supercell at one k-point, searched from several starting structures in PBEsol, corrected for its size, and set against HSE06's band edges", "program": "VASP 6.6.1, with our DFT code for the band edges and the permittivity, and pydefect 0.10.1 for the correction", "known_error": "Twenty-four acceptors' levels were 0.26 eV from measured ones on average, and mostly too deep, and localised holes were up to 0.8 eV too deep; formation energies were 0.5 eV off for Schottky and Frenkel pairs, nearly all in halides, and a like calculation of neutral oxygen vacancies was 0.8 eV off."}, "notes": ["Charges from +1 to −1 were calculated, in a supercell of 63 atoms whose images lie 10.6 Å apart. There, at one mean-value k-point, away from Γ, VASP relaxed ten defect structures with PBEsol, and then, with r²SCAN+rVV10, the best at each charge that the defect held. A relaxation stops, often at its first step in the second functional, once it is predicted to gain under 4 meV more in the first or 8 meV in the second, and that gain is counted. One that runs out of steps may have up to 50 meV left. The size correction (after Kumagai and Oba) uses a static permittivity of 9.0 to 13.5 by axis."], "caution": "Some of these results are doubtful; see the notes after them.", "values": {"host_band_gap_eV": 1.45, "stable_charges": [1, 0, -1], "transition_levels": [{"charges": "+1/0", "above_valence_band_eV": null, "below_conduction_band_eV": null}, {"charges": "0/-1", "above_valence_band_eV": 0.5, "below_conduction_band_eV": 0.95, "kind": "hole localised at the defect"}], "formation_energy_with_fermi_level_at_valence_band_top_eV": {"+1": 0.97, "0": 1.03, "-1": 1.53}, "formation_energy_with_fermi_level_in_mid_gap_eV": 0.8, "growth_for_these_energies": {"favours_the_defect": "most", "chemical_potentials_from_elements_at_0_K_eV": {"Li": -2.33, "Mg": -2.88}, "in_equilibrium_with": ["the phases into which the crystal would decompose, in its place", "solid MgSe from the Materials Project", "solid MgIn₂Se₄ from the Materials Project", "solid MgSe₂ from the Materials Project", "solid LiInSe₂ from the Materials Project"]}, "unpaired_electrons": {"+1": 0, "0": 1, "-1": 0}}, "structure": {"cell": {"a": 4.021, "c": 16.431}, "sites": [["Mg", "2d", "1/3", "2/3", 0.0957], ["In", "2d", "1/3", "2/3", 0.6714], ["Se", "1a", 0, 0, 0], ["Se", "2d", "1/3", "2/3", 0.404], ["Se", "2d", "1/3", "2/3", 0.8233]], "relaxed_in": "r²SCAN+rVV10", "starting_structure": "a calculated one, made by putting other elements into a structure from the Materials Project or the Crystallography Open Database and relaxing it with the learned potential PET-OMat"}, "ground_state": {"method": "r²SCAN+rVV10", "program": "our DFT code", "energy_above_hull_meV_per_atom": 11, "magnetic_order": "none"}, "notes_on_the_results": {"notes": ["Aligned by the mean electrostatic potential, HSE06's valence-band top lies 0.27 eV below r²SCAN+rVV10's, and its conduction-band bottom 0.13 eV above r²SCAN+rVV10's, whose gap is 1.05 eV with the supercell's settings. Unless it is said below, a deep level stays put while those edges move, so its depth changes by that edge's shift.", "The level (+1/0) isn't settled, since if the localised hole comes out too deep, it comes out too near the valence band. The crossing (+1/−1) doesn't depend on that, and lies 0.28 eV above the valence-band top. At the level (0/−1) the hole is localised on a single Se (one with 1 In, 1 Li and 2 Mg neighbours). Its energy is taken from the orbital that it empties, in the distorted cell with that orbital filled, since r²SCAN would spread it out, and moves with the valence-band top from r²SCAN to HSE06. In our tests holes that spread this far over their neighbours came out 0.2 to 0.3 eV too deep in a cell of the usual size.", "At a charge of −1, it has 6 Se at 2.63 to 2.87 Å, where Mg had 6 Se at 2.68 to 2.80 Å. At a charge of +1, it has 6 Se at 2.60 to 2.92 Å, where Mg had 6 Se at 2.68 to 2.80 Å, and lies 0.5 Å off the site, and 2 Se atoms have moved 0.8 to 0.9 Å off their sites, and two Se have formed a bond of 2.42 Å. At a charge of 0 the defect has the localised hole. 42% of its orbital is on one Se, with 23% in all on two more Se nearby. The first Se's bond to In, of 2.47 Å, lengthens by 0.06 Å, its bond to Li, of 2.64 Å, lengthens by 0.26 Å, and its 2 bonds to Mg, of 2.65 Å, lengthen by between 0.05 and 0.15 Å.", "These energies put the crystal 11 meV per atom above its competing phases of other formulas, which is within the functional's error, so it is taken as level with them, which narrows the chemical potentials' range or fixes them.", "The following capture's numbers are only for information, and aren't settled, since the carrier is loosely trapped, and in GaN such a one's emission came out 0.8 eV too low. At a charge of 0 the defect can capture an electron from the conduction-band bottom, which frees 0.95 eV. The atoms then move, by 3.0 amu^½ Å in mass-weighted distance, and give 0.41 eV to phonons, so the emission peaks at 0.54 eV. Of that relaxation, 0.15 eV is the correction for the cell's size, mostly for the ions' polarisation beyond it. The motion and its forces are only those within the cell. By the forces that set off that motion, the phonons' mean energy is 27 meV, and so the Huang–Rhys factor is 15. That makes the band 0.25 eV wide at half its height in the cold, and 0.36 eV at 300 K. The two states' parabolas cross 0.18 eV up, which is the classical barrier to capture without light. Any error in HSE06's gap passes into these energies.", "These numbers aren't settled, and are only for information. Counted from the valence-band top, the runs put the level (+1/0) at 0.05 eV.", "The charge 0 is stable by only 0.22 eV, which is within this method's error, so it may not be stable at all. This Li has no valence electron left to give once the defect's charge is −1, so at +1 the further holes are on the host's atoms. Only the nearest neighbours are listed, so longer bonds may be left out.", "The remaining notes are on the crystal's structure and ground state.", "At its size, the gap in r²SCAN+rVV10 is typically 20 to 40% too narrow, by our tests, and can be under half the real one."]}, "run_times": {"this_property": ["Our DFT code, r²SCAN single point, 2 runs (9 atoms): 5 s (72 k-points) and 7 s (225 k-points) on 4 vCPUs.", "Our DFT code, r²SCAN single point with band energies, 2 runs (9 atoms, 72 k-points): 6 s (bands at 4 k-points) and 10 s (bands at 59 k-points) on 4 vCPUs.", "Our DFT code, HSE06 single point (9 atoms, 98 k-points): 62 s on 16 vCPUs (Intel Xeon).", "Our DFT code, r²SCAN single point with band energies (9 atoms, 98 k-points, bands at 4 k-points): 7 s on 4 vCPUs (Intel Xeon 6975P-C).", "Our DFT code, r²SCAN DFPT Γ-point phonons, permittivity and Born charges with their ground state (9 atoms, 144 k-points, 288-point k-mesh for the density and further k-points of its own for the field's response): 3.3 min on 4 vCPUs (AMD EPYC 9R45).", "pydefect, finite-size charge corrections, 16 runs: 2 to 5 s each on 4 vCPUs (Intel Xeon), summing to 42 s.", "Its runs, timed or not, include those on the perfect crystal, and any on an element, but not those behind its hull of competing phases."]}}